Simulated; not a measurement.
{"formula": "TlFe3F9", "space_group": "Amm2", "property": "band gap", "method": {"name": "HSE06, without phonons or spin–orbit coupling, but for the values that name the coupling", "program": "dft", "known_error": "In our tests on 44 magnetic insulators of 3d metals, HSE06 missed the measured gap, mostly an edge of absorption, by 0.7 eV on average, and was usually too wide."}, "notes": ["Whether the gap is direct is judged in the zone of the magnetic cell, which is twice as large as the crystal's primitive cell and folds its bands.", "That is with the moments along c, and is only an estimate, since a magnet's band edges may be other states in the two methods.", "The remaining notes are on the crystal's structure and ground state.", "r²SCAN+U can choose the wrong magnetic order, or give one to a crystal that really has none.", "With a U, an order of the d orbitals can distort a crystal far more than it really does."], "values": {"band_gap_eV": 1.2, "gap_type": "direct", "least_direct_gap_eV": 1.2, "band_gap_with_spin_orbit_eV": 1.19, "sizes_of_the_largest_moments_within_atomic_spheres_μB": {"Fe": 4.06, "F": 0.1}}, "structure": {"cell": {"a": 3.898, "b": 13.078, "c": 7.62}, "sites": [["Tl", "2a", 0, 0, 0], ["Fe", "2b", 0.5, 0, 0.4098], ["Fe", "4e", 0.5, 0.2476, 0.6528], ["F", "2a", 0, 0, 0.3744], ["F", "4d", 0, 0.2462, 0.1515], ["F", "4e", 0.5, 0.1054, 0.1884], ["F", "4e", 0.5, 0.1061, 0.6109], ["F", "4e", 0.5, 0.2209, 0.9026]], "relaxed_in": "r²SCAN+U (U = 2.5 eV on Fe)", "starting_structure": "a calculated one from the Alexandria database"}, "ground_state": {"method": "r²SCAN+U", "program": "dft", "energy_above_hull_meV_per_atom": 6, "band_gap_eV": 0.62, "band_gap_with_spin_orbit_eV": 0.61, "magnetic_order": "antiferromagnetic"}, "notes_on_the_results": {"notes": ["The gap with spin–orbit coupling is HSE06's, less the 0.01 eV that the coupling takes from the gap in r²SCAN+U on this structure.", "The remaining notes are on the crystal's structure and ground state.", "The crystal's relaxation began in space group P6/mmm with 13 atoms in the primitive cell, and didn't keep that symmetry."]}, "run_times": {"this_property": ["HSE06 single point with band energies (26 atoms, 16 k-points, bands at 4 k-points, spin-polarised): 98 s on 16 vCPUs (Intel Xeon)."]}}